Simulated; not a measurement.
{"formula": "LiCoTiSe3", "space_group": "P2_1/m", "property": "magnetic ground state among collinear orders", "method": {"name": "r²SCAN", "program": "dft", "known_error": "On insulators without a U in our tests, it told rightly whether a magnet has a net moment or is an antiferromagnet in 124 of 135, missed measured ordered moments by 0.4 μB on average, and gave an order to 9 of 22 that really have none. Its competing phases and elements may have used any of our builds. Put on one zero, their energies agreed within 0.13 meV per atom in nine of ten, but about one magnetic run in fifty ended in another state."}, "notes": ["The moments are spins alone, and a site's is that within a sphere whose radius is about 0.4 of its atom's shortest bond.", "r²SCAN's large moments can open a gap in a chalcogenide or pnictide of Fe, Co or Ni that is really a metal, as FeSe is, though a real gap may also be over twice as wide.", "r²SCAN puts the magnetic metals Cr, Fe and Co too low in energy beside many of their compounds, so this crystal's energy above the hull may be too high."], "caution": "Some of these results are doubtful; see the notes after them.", "values": {"magnetic_order": "antiferromagnetic", "kind_of_order_is_decided_in_this_method": true, "net_moment_μB_per_formula_unit": 0.0, "site_moments_μB": {"Co": [1.85, -1.85], "Ti": [0.28, -0.28]}, "list_of_orders": [{"order": "the ground state's order (spins opposed in all of the Co–Co pairs at 2.70 Å, all at 7.51 Å and none at 8.28 Å)", "energy_meV_per_magnetic_atom": -77}, {"order": "spins opposed in all of the Co–Co pairs at 2.70 Å, none at 7.51 Å and all at 8.28 Å", "energy_meV_per_magnetic_atom": -77}, {"order": "spins opposed in all of the Co–Co pairs at 2.70 Å, all at 7.51 Å and all at 8.28 Å", "energy_meV_per_magnetic_atom": -77}, {"order": "spins opposed in half of the Co–Co pairs at 2.70 Å, none at 7.51 Å and half at 8.28 Å", "energy_meV_per_magnetic_atom": -68}, {"order": "parallel spins", "energy_meV_per_magnetic_atom": 0}]}, "structure": {"cell": {"a": 7.515, "b": 3.65, "c": 9.734, "beta": 110.46}, "sites": [["Li", "2e", 0.2083, 0.25, 0.1539], ["Co", "2e", 0.0729, 0.25, 0.6075], ["Ti", "2e", 0.7015, 0.25, 0.1722], ["Se", "2e", 0.063, 0.25, 0.847], ["Se", "2e", 0.562, 0.25, 0.8749], ["Se", "2e", 0.7456, 0.25, 0.4387]], "relaxed_in": "r²SCAN", "starting_structure": "a calculated one from the Alexandria database"}, "ground_state": {"method": "r²SCAN", "program": "dft", "energy_above_hull_meV_per_atom": 35}, "notes_on_the_results": {"notes": ["By their coarse meshes of k-points, the list's energies can be several meV off.", "The crystal's relaxation moved far from the starting structure.", "Spins are opposed in all of the Co–Co pairs at 2.70 Å and in none at 3.65 Å. The spins form (102) layers 1.4 to 1.9 Å apart, two up and two down.", "This is the lowest state found from 24 collinear starts. The list's distances and energies, per Co, are from rougher runs with fewer k-points, on one structure close to the final one. With the two compared states relaxed and with the full k-points, this state lies 25 meV per Co below parallel spins. The list leaves out further states, from −2.1 up."]}}